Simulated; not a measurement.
{"step": "AlCpI* → AlI* + (Cp)*", "abbreviations": {"Cp": "cyclopentadienyl, C5H5"}, "face": "θ-CuAl₂(101)", "about": "Part of a network of reactions for the thermal atomic layer deposition of CuAl2 on itself. The slab was cut from the crystal at rev-vdW-DF2's lattice (a = 6.044, c = 4.870 Å), and is 6.3 Å thick, with its lowest 42% of atoms held and Al and Cu outermost. In rev-vdW-DF2 its surface energy is 20% above that of the lowest face that was tried, (001), at chemical potentials midway between those of the film's equilibria with its two neighbouring solids. In rev-vdW-DF2's tests of this slab with Cl, CO and an adatom, a finer k-mesh than the energies' moved an energy of adsorption by up to 0.03 eV (2.5%), a wider cell (where the site was the same) by 0.01 eV (1.1%), and more held layers by 0.11 eV (10.4%), where the percentages are of those energies' mean size. By rev-vdW-DF2's static energies this ending would take up more Al even at the film's Al-poor limit, so a lone fragment here binds to a face that would probably be partly covered. The film is taken to be this form of the crystal, though it may grow in another, or be amorphous.", "method": "Plane-wave PAW DFT in our DFT code. rev-vdW-DF2 made the structures and vibrations, from starts that learned potentials proposed, and r²SCAN+rVV10, optB88-vdW and RPBE are single points on those structures. optB88-vdW is close kin to rev-vdW-DF2, so their agreement shows little, and RPBE has no dispersion, so it binds large fragments too weakly. A star marks what is adsorbed. Each fragment is alone in its cell on a clean face, where a film that grows is crowded and rough. Energies are electronic, with no zero-point energy unless they say so. The slab is Al48Cu24, with its lowest 30 atoms held, in a cell of 1.41 nm² by 25 Å, with a dipole correction. Its k-mesh is 2×2 shifted for structures and 3×3 shifted for energies, which are extrapolated from a Gaussian smearing of 0.2 eV. Each energy had a search for lower electronic states. rev-vdW-DF2's also tested for a magnet, and the other methods have spin only where it found one. Wavenumbers are with the slab held still, so by the reduced mass the stretch of a bond to one of its atoms is too low, by up to about half where that atom is much the lighter. Reactants and products are each at their lowest found, and apart, from runs that aren't among those timed here. Atoms count as bonded within 1.22 times the sum of their covalent radii plus 0.1 Å, and hollows of different stacking aren't told apart.", "search": "The learned potential PET-MAD began 32 scans, and refined the lowest, which it also tried at 24 other places. Another learned potential climbed from 32 copies of the lowest tops. DFT tried 3 of the lowest paths, and a lower one may exist. Moves between sites and conformers are taken to be faster than the step. One calculator jumped between all these structures, which is the likely cause of any warning on its trajectory's energy.", "known_errors": ["Against 15 barriers of small molecules on Ru, Rh, Ir and NiAl, derived from measurements (three are those of functionals that match molecular beams, one of them RPBE), the mean absolute error was 0.41 eV (46% of the mean size) in rev-vdW-DF2, 0.50 (55%) in r²SCAN+rVV10, 0.35 (39%) in optB88-vdW and 0.16 (18%) in RPBE. On average rev-vdW-DF2 put the 7 from the gas 0.56 eV (77%) too low, the 5 splittings on the surface 0.29 eV (31%) too low and the 3 recombinations 0.28 eV (22%) too high. In rev-vdW-DF2, 29 differences between them of over 0.2 eV (0.87 on average) were 58% off, and 86% had the right sign. So rev-vdW-DF2 missed our pass mark (0.2 eV and 25%, with differences under 50% off and 85% right in sign). RPBE met it. Trends between faces are barely tested. No measured case had a halogen, a precursor or a large ligand, or was on Mo or a silicide.", "In all 26 whole reactions that were checked against tabulated enthalpies (of metal halides, carbonyls and RuO₄), all four methods put the way from the gaseous precursor to the film too far uphill, by a mean 1.6 to 1.9 eV a molecule (47% to 57% of the mean size). Their spread doesn't show this error, and how it's shared among the steps is unknown.", "A random 162 steps were searched again on PET-MAD alone, about three times as hard and from another seed. In rev-vdW-DF2 its top was over 0.1 eV lower (about 14% of a typical barrier) in 24, and that much higher in 11. Only 10 of the lower ones were converged saddles that lead to the products, and those were at most 0.5 eV lower.", "As a test of the program alone, VASP made r²SCAN+rVV10 single points on the same structures for 1099 steps of smaller fragments without spin. Its barriers differed from our DFT code's by a mean 0.004 eV (0.6% of their mean size), and by at most 0.03."], "outcome": "The top is a saddle that was converged on DFT's forces, with a negative curvature along its mode. DFT relaxations from its two sides gave the structures before and after it. Those could stop at 0.05 eV/Å, so either may be a shelf and no true minimum.", "top_above_the_reactants_eV": {"rev-vdW-DF2": 0.26, "r²SCAN+rVV10": 0.37, "optB88-vdW": 0.29, "RPBE": 0.13, "range": "0.24 eV, 91% of their mean size (0.11 eV without RPBE)"}, "reaction_energy_eV": {"rev-vdW-DF2": -0.01, "r²SCAN+rVV10": -0.07, "optB88-vdW": 0.07, "RPBE": -0.15, "range": "0.22 eV, of values near zero (0.14 eV without RPBE)", "signs": "differ"}, "rates": {"about": "By transition-state theory, at kT/h over the highest in free energy of the top and the two sides, with no tunnelling, diffusion or count of equivalent paths. Where two fragments meet, a constant is per site, and is to be multiplied by both coverages. The adsorbate's atoms vibrate harmonically on a rigid slab, with imaginary modes and those under 50 cm⁻¹ raised to that, which understates the entropy of what is loosely bound.", "°C": [200, 300, 400], "forward": {"rev-vdW-DF2_zero_point_change_to_the_top_eV": -0.02, "rev-vdW-DF2_prefactor_over_the_top_at_300_°C_per_s": "2.3e+12", "log10_rate_constant_per_s": {"rev-vdW-DF2": [9.7, 10.2, 10.5], "r²SCAN+rVV10": [8.6, 9.2, 9.7], "optB88-vdW": [9.5, 10.0, 10.4], "RPBE": [11.2, 11.4, 11.6], "range": [2.6, 2.2, 1.9], "range_without_RPBE": [1.1, 1.0, 0.8]}}, "backward": {"rev-vdW-DF2_zero_point_change_to_the_top_eV": -0.02, "rev-vdW-DF2_prefactor_over_the_top_at_300_°C_per_s": "2.9e+12", "log10_rate_constant_per_s": {"rev-vdW-DF2": [9.8, 10.2, 10.6], "r²SCAN+rVV10": [7.9, 8.7, 9.3], "optB88-vdW": [10.3, 10.7, 11.0], "RPBE": [9.7, 10.2, 10.6], "range": [2.4, 2.0, 1.7], "range_without_RPBE": [2.4, 2.0, 1.7]}}}, "in_rev-vdW-DF2": {"apart": {"AlCpI*": "Al to 1 Al and 1 Cu; C to 1 Al", "AlI*": "Al to 5 Al and 1 Cu", "(Cp)*": "C to 1 Al; C to 1 Cu"}, "along_the_path": {"before": {"eV_against_the_top_on_the_structures_mesh": -0.04, "parting_Al1–C10_Å": 2.26, "bonded": "Al to 3 Al and 1 Cu; C to 1 Al"}, "top": {"eV_against_the_top_on_the_structures_mesh": 0.0, "parting_Al1–C10_Å": 2.69, "bonded": "Al to 3 Al and 1 Cu; C to 1 Al"}, "after": {"eV_against_the_top_on_the_structures_mesh": -0.15, "parting_Al1–C10_Å": 3.88, "bonded": "Al to 5 Al and 1 Cu; C to 1 Al (×2)"}}, "at_the_top": {"bonds_to_the_slab_Å": {"Al1–Cu(s)": [2.46], "Al1–Al(s)": [2.78, 2.89, 2.98], "C6–Al(s)": [2.16]}, "own_bonds_Å": {"C2–C4": 1.39, "C4–C6": 1.45, "C6–C8": 1.44, "C2–C10": 1.44, "C8–C10": 1.4, "Al1–I12": 2.59}, "bader_charge_e": -0.33, "bader_charges_e": {"Al1": 1.02, "C2": -0.06, "C4": -0.08, "C6": -0.47, "C8": -0.09, "C10": -0.18, "I12": -0.69}, "work_function_eV": {"clean": 4.6, "with_it": 4.72}, "d_band_centre_of_the_bonded_atoms_when_clean_eV": -3.3, "largest_move_of_a_slab_atom_Å": 0.46, "wavenumbers_cm-1": "54i 23 33 60 64 80 102 136 152 177 259 317 579 590 710 743 759 809 816 851 881 975 989 1036 1054 1099 1230 1305 1355 1390 1448 3043 3087 3118 3121 3136", "structure_Å": "Al1 0.00 0.00 1.30; C2 2.44 -0.29 3.08; H3 2.13 0.65 3.52; C4 3.71 -0.59 2.61; H5 4.58 0.06 2.62; C6 3.69 -1.95 2.10; H7 4.58 -2.60 2.08; C8 2.37 -2.47 2.33; H9 2.05 -3.49 2.15; C10 1.60 -1.44 2.90; H11 0.61 -1.58 3.34; I12 -1.09 1.19 3.32; Al(s) 0.87 -2.02 -0.71; Cu(s) 1.82 0.33 -0.32; Al(s) -2.16 -1.19 0.01; Al(s) 0.59 2.49 -0.05; Al(s) 3.48 -1.46 0.01"}}, "run_times": ["a search for a fragment's poses with the learned potential PET-MAD (84 atoms): 888 s on 16 vCPUs (AMD EPYC).", "a search for a step's saddles with the learned potential PET-MAD (84 atoms): 2,743 s on 16 vCPUs (Intel Xeon).", "rev-vdW-DF2 search for a saddle and its ends in our DFT code, with the learned potential PET-MAD choosing the steps (84 atoms): 902 s on 16 vCPUs (AMD EPYC).", "rev-vdW-DF2 relaxation of a slab in our DFT code (72 atoms): 53 s on 16 vCPUs (Intel Xeon).", "rev-vdW-DF2 single point on a slab in our DFT code, with a search for lower electronic states, 3 runs (72 to 84 atoms): 18 to 295 s each on 16 vCPUs (AMD EPYC, Intel Xeon).", "r²SCAN+rVV10 single point on a slab in our DFT code, with a search for lower electronic states, 2 runs (72 to 84 atoms): 153 to 322 s each on 16 vCPUs (AMD EPYC, Intel Xeon).", "optB88-vdW single point on a slab in our DFT code, with a search for lower electronic states, 2 runs (72 to 84 atoms): 32 to 125 s each on 16 vCPUs (Intel Xeon).", "RPBE single point on a slab in our DFT code, with a search for lower electronic states, 2 runs (72 to 84 atoms): 27 to 56 s each on 16 vCPUs (AMD EPYC, Intel Xeon).", "searches for saddles and their ends with a learned potential, and not DFT (84 atoms): 20 s on one shared H100.", "rev-vdW-DF2 force constants of an adsorbate by finite differences in our DFT code, 2 runs (84 atoms): 416 to 616 s each on 16 vCPUs (AMD EPYC)."]}